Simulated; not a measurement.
{"property": "XPS core-level shifts at a defect", "host": "germanium", "formula": "Ge", "space_group": "Fd-3m", "defect": "C on a site of Ge next to N on a site of Ge", "symbol": "C_Ge–N_Ge(-1)", "charge": -1, "series": ["Core-level shifts of N in germanium", "Core-level shifts of C in germanium", "Core-level shifts of the host's atoms around a guest on a site of Ge next to N on a site of Ge in germanium"], "method": "Every value is calculated by DFT, and not measured, in the plane-wave PAW program VASP 6.6.1. The cell has 216 sites, on the measured lattice (at 298 K, doi:10.1107/S0021889875010965), with one mean-value k-point, a cutoff of 410 eV, a finer grid for the density than usual and the PAW files C, Ge_GW and N. The Ge that gets a hole has Ge_d_GW instead, whose d shell is in the valence, both with the hole and without, but not in the relaxation or the table of atoms. The start is the lowest state of this charge in an earlier search of many sites, shapes and spins, in r²SCAN and HSE06. Its relaxation is in the meta-GGA r²SCAN, as a closed shell. That state's bonds, charges and core levels are used to choose at most three atoms, within 5.5 Å of the defect. On that structure, r²SCAN, the screened hybrid HSE06 and the GGA PBEsol give each one's binding energy as the difference of two total energies (ΔSCF), without and with a whole core hole. Its electron leaves the cell, the valence electrons relax, and the atoms and the other core electrons are held. The hole has no spin, and there is no spin–orbit coupling. Such an energy holds a constant of the PAW file, so only its shift is given, from a reference in the same supercell. Our own code aligns each cell with the perfect one by its far atoms' core levels, and takes out the potential of a charged defect's images, as Kumagai and Oba's point charges (Phys. Rev. B 89, 195205) in the crystal's calculated static permittivity. Bader charges are from critic2, with the smooth valence density summed in the whole density's basins, so they can differ from all-electron ones. The warm-ups start from neutral atoms' density, which in a charged cell draws a harmless warning from VASP's mixer (BRMIX).", "definitions": "A positive shift is to a higher binding energy. It's that between two peaks of one sample, with one Fermi level, in the limit of few defects. A defect that moves the Fermi level also moves all the peaks together, which isn't counted. A charged defect's own potential is counted, with no screening by free carriers or by a nearby defect of the other sign. The initial-state part is from the Kohn–Sham core level in the ground state, and the screening part is the rest, which is negative where the electrons screen the hole better than at the reference. The final state is the one that an SCF with a closed shell reached, and there are no satellites, widths or intensities. Few atoms lie beside a dilute defect, so a shift doesn't show that its peak could be seen. A small v is a vacancy.", "lab_check": "This method missed its lab check, whose mark was a mean miss of 25%. On 36 shifts of a host's atom with one or two known bonds changed, r²SCAN's mean miss was 0.63 eV, or 56% of the measured shifts' mean size (59% in HSE06 and 52% in PBEsol). Of the 34 that were measured at 0.3 eV or more, it gave 33 the right sign and 1 almost no shift, but it gave the smaller shift of Si–H in silicon the wrong sign. All are lines of O, C, Si, Ge or As, so no metal's line was checked, and none was measured at a lone defect in a bulk crystal. They are of the same bond at a surface, at an interface or in a film, where its strain, screening and charge differ. Our shift was too large in 13 of the 14 where our defect was charged (mostly O–H), and too small in 15 of the 22 where it was neutral. On 6 shifts between two forms of a guest, mostly in heavily doped or implanted samples, r²SCAN's mean miss was 2.55 eV (89%), with every sign right. Most of that miss is from two shifts in SiO₂ between forms of opposite charge, which it made about 2.5 times too large.", "known_error": "In our tests in r²SCAN, a cell about twice as large moved 35 shifts at 16 charged defects by a mean 0.02 eV (1.5% of their mean size) and at most 0.08, and 12 shifts at 6 neutral ones by a mean 0.04 eV (6%) and at most 0.15, at a deep defect in silicon. A cutoff of 600 eV with harder PAW files for the light elements moved 20 shifts by a mean 0.01 eV (0.7%). Like atoms' core levels in the perfect cells differ by up to 0.04 eV, and mostly by under 0.01, so a shift of under 0.1 eV means little. Searching 61 defects again, with three times the random moves, found a lower state at 7 of their 183 stable charges (4%).", "notes": ["With one k-point, atoms that should be alike beside a deep defect in silicon can differ in their places and shifts, and the most shifted of them is the one given. This host's narrow gap probably gives it the same error."], "lines": [{"line": "N 1s", "atom": "N1", "which": "the defect's own N", "neighbours_in_r²SCAN": "3 Ge at 1.94 Å", "Bader_charge_in_r²SCAN_e": -1.39, "against": "the line of N_Ge(-1) in the same crystal", "note": "With the hole the lowest empty level lies only 0.05 eV in PBEsol above the highest filled one, at this k-point. So some charge may have fallen towards that hole, or another final state may lie close by, and this shift is less sure.", "shift_eV": {"r²SCAN": 0.26, "HSE06": 0.24, "PBEsol": 0.21}, "agreement_between_methods": "The three methods agree on the sign. They span 0.05 eV, or 21% of their mean size.", "parts_in_r²SCAN_eV": {"initial_state": 0.15, "screening": 0.11}, "alignment_and_images_included_in_r²SCAN_eV": -0.02, "reference_sites_in_r²SCAN": [{"neighbours": "3 Ge at 1.94 to 1.95 Å", "Bader_charge_e": -1.38}], "shift_in_r²SCAN_in_a_cell_of_440_sites_eV": 0.23}, {"line": "C 1s", "atom": "C2", "which": "the defect's own C", "neighbours_in_r²SCAN": "3 Ge at 1.94 Å", "Bader_charge_in_r²SCAN_e": -1.25, "against": "the line of C_Ge(0) in the same crystal", "note": "With the hole the lowest empty level lies only 0.19 eV in PBEsol above the highest filled one, at this k-point. So some charge may have fallen towards that hole, or another final state may lie close by, and this shift is less sure. With the hole in the reference the lowest empty level lies only 0.19 eV in PBEsol above the highest filled one, at this k-point, and the far atoms feel only part of the charge that they do of a hole in the perfect crystal (74% in PBEsol). So some charge may have fallen towards that hole, or another final state may lie close by, and this shift is less sure.", "shift_eV": {"r²SCAN": -1.81, "HSE06": -1.93, "PBEsol": -1.61}, "agreement_between_methods": "The three methods agree on the sign. They span 0.32 eV, or 18% of their mean size.", "parts_in_r²SCAN_eV": {"initial_state": -1.77, "screening": -0.04}, "alignment_and_images_included_in_r²SCAN_eV": -0.17, "reference_sites_in_r²SCAN": [{"neighbours": "4 Ge at 2.10 Å", "Bader_charge_e": -1.15}], "shift_in_r²SCAN_in_a_cell_of_440_sites_eV": -1.79}, {"line": "Ge 2p", "atom": "Ge5", "which": "the Ge whose bonds the defect changes most, or one of several such, which is on or near a site of its own, 1.9 Å from the nearest part of the defect", "neighbours_in_r²SCAN": "1 N at 1.94 Å and 3 Ge at 2.46 to 2.52 Å", "Bader_charge_in_r²SCAN_e": 0.51, "against": "the line of Ge in the perfect crystal", "shift_eV": {"r²SCAN": 0.3, "HSE06": 0.32}, "no_value": {"PBEsol": "With the core hole, holes spilt into the valence band."}, "agreement_between_methods": "The two methods agree on the sign. They span 0.02 eV, or 6% of their mean size.", "parts_in_r²SCAN_eV": {"initial_state": 0.16, "screening": 0.14}, "alignment_and_images_included_in_r²SCAN_eV": -0.19, "reference_sites_in_r²SCAN": [{"neighbours": "4 Ge at 2.45 Å", "Bader_charge_e": 0.0}], "shift_in_r²SCAN_in_a_cell_of_440_sites_eV": 0.27}], "structure_in_r²SCAN": {"shape": "One N lies 0.65 Å from a 4-fold site of Ge, with 3 Ge at 1.94 Å. One C lies 0.56 Å from a 4-fold site of Ge, with 3 Ge at 1.94 Å. Those two atoms are 3.66 Å apart.", "largest_force_eV_per_Å": 0.02, "triplet_above_the_closed_shell_at_this_structure_and_k_point_eV": 0.4, "references": {"C_Ge(0)": "One C lies on a 4-fold site of Ge, with 4 Ge at 2.10 Å.", "N_Ge(-1)": "One N lies 0.86 Å from a 4-fold site of Ge, with 3 Ge at 1.94 to 1.95 Å."}, "primitive_cell_Å": ["0.0000 2.8289 -2.8289", "-2.8285 -2.8288 0.0000", "0.0000 2.8289 2.8289"], "supercell_matrix": [[3, 6, 3], [3, 0, 3], [3, 0, -3]], "nearest_image_Å": 17}, "run_times": ["r²SCAN relaxation in VASP, with core levels and a triplet's single point, 3 runs (216 atoms): 1,327 to 1,896 s each on 16 vCPUs (AMD EPYC).", "r²SCAN relaxation of the perfect cell in VASP, with core levels (216 atoms): 403 s on 16 vCPUs (AMD EPYC).", "r²SCAN single point in VASP, and its Bader charges in critic2, 4 runs (216 atoms): 897 to 1,298 s each on 16 vCPUs (AMD EPYC, Intel Xeon).", "r²SCAN single points without a core hole and with each, in VASP, from a semilocal warm-up, 5 runs (216 atoms): 1,184 to 3,540 s each on 16 vCPUs (AMD EPYC, Intel Xeon).", "HSE06 single point without a core hole, in VASP, from a semilocal warm-up, 6 runs (216 atoms): 1,335 to 3,496 s each on 16 vCPUs (AMD EPYC, Intel Xeon).", "HSE06 single point with a core hole, in VASP, from a semilocal warm-up, 6 runs (216 atoms): 1,601 to 2,680 s each on 16 vCPUs (AMD EPYC, Intel Xeon).", "PBEsol single points without a core hole and with each, in VASP, from a semilocal warm-up, 5 runs (216 atoms): 379 to 798 s each on 16 vCPUs (AMD EPYC).", "PBEsol single point without a core hole, in VASP, from a semilocal warm-up (216 atoms): 180 s on 16 vCPUs (AMD EPYC).", "r²SCAN relaxation in VASP, with core levels and a triplet's single point, 3 runs (440 atoms): 5,563 to 10,511 s each on 32 vCPUs (AMD EPYC, Intel Xeon).", "r²SCAN relaxation of the perfect cell in VASP, with core levels (440 atoms): 1,088 s on 32 vCPUs (Intel Xeon).", "r²SCAN single points without a core hole and with each, in VASP, from a semilocal warm-up, 5 runs (440 atoms): 2,186 to 10,518 s each on 32 vCPUs (AMD EPYC)."]}